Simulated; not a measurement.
{"reaction": "GaH2(NEtMe) → GaH3 + MeN=CHMe", "what": "β-Hydride elimination from NEtMe in (ethylmethylamido)dihydridogallium, in the gas", "ligands": {"NEtMe": "ethylmethylamido"}, "about": "Each species is calculated as one uncharged molecule in vacuum, in its lowest form found, whatever its form in a real solid, liquid or vapour. Molecules are chosen to fill series, and some have never been made.", "series": ["β-Hydride elimination from NEtMe in MH2(NEtMe), in the gas", "β-Hydride elimination from X in GaH2X, in the gas", "β-Hydride elimination from NEtMe in Ga(NEtMe)Z2, in the gas"], "method": {"program": "The DFT code, in Gaussian basis sets, with all electrons and scalar relativity (X2C).", "structures": "Shapes, conformers and spins were searched with the learned potential OrbMol-v2. The lowest few of each spin were then relaxed in PBE0-D3(BJ), which also gave the harmonic vibrations. That used x2c-TZVPPall on C and H, and the energies' basis on other atoms.", "energies": "Single points on those structures, each with a search for lower electronic states, in x2c-TZVPPall (quadruple zeta from K on) with added diffuse functions, and with no counterpoise correction. Open shells are unrestricted, and so is a singlet where that lowers it. Each species has the spin that is lowest in ωB97M-V, which is the main method. ωB97M(2) is a double hybrid.", "CCSD(T)": "On restricted Hartree–Fock orbitals, in x2c-TZVPPall, plus MP2's change on going to x2c-QZVPPall with added diffuse functions. Hf to Hg instead have cc-pwCVTZ-PP and cc-pwCVQZ-PP, with core potentials. The valence is correlated, with any shells just under it, and the rest is frozen. It isn't extrapolated to a complete basis.", "thermal_terms": "An ideal gas at 1 bar, of rigid rotors with PBE0-D3(BJ)'s unscaled harmonic vibrations. The entropy of modes under about 100 cm⁻¹ is damped by Grimme's formula. Only one conformer counts, so entropies and free energies of floppy molecules are rough. All the methods share these terms, and the spin–orbit shift.", "charges_and_bond_orders": "Intrinsic charges and spin populations come from the DFT code's own form of intrinsic atomic orbitals, and bond orders are Wiberg–Mayer indices in similar orbitals.", "spin_orbit_coupling": "Only degenerate radicals' first-order lowering is counted, from their PBE0 orbitals, or for a free atom from the DFT code's built-in PBE atom."}, "check_against_measurements": "This kind of step is unchecked, as the check had no such case. On 16 measured enthalpies of reductive elimination (of H2, CH4, SiH4 or a halogen, mostly from groups 13 and 14), ωB97M-V is off by a mean of 11 kJ/mol (3.7%), and passes the marks that were set beforehand.", "check_of_the_search": "Of 139 random reactions that were searched again, with 2.5 times the effort and other random starts, 0 of 263 species and 2 of 32 saddles came out over 4 kJ/mol lower. The largest fall in a barrier was 41 kJ/mol (13%). The reaction enthalpies moved by a mean of 0.1 kJ/mol (0.04%). That leaves out 1 whose repeat hadn't ended.", "products_less_reactants": {"enthalpy_at_298_K_kJ_per_mol": {"ωB97M-V": 123.0, "PBE0-D3(BJ)": 132.6, "r²SCAN-D4": 128.9, "ωB97M(2)": 129.8, "CCSD(T)": 130.8}, "agreement": "The 5 values agree on its sign. They span 10 kJ/mol, or 8% of ωB97M-V's.", "its_parts_kJ_per_mol": {"ωB97M-V electronic energy": 143.2, "spin–orbit shift": 0.0, "PBE0-D3(BJ) zero-point energy": -24.1, "heating to 298 K": 4.0}, "PBE0-D3(BJ)_entropy_at_298_K_J_per_mol_K": 148, "ωB97M-V_Gibbs_energy_at_1_bar_kJ_per_mol": {"298 K": 79, "500 K": 48, "700 K": 18}, "D3(BJ)_dispersion's_part_of_PBE0's_value_kJ_per_mol": 9.9}, "barrier": {"path": "One step, in the reactant's spin, in which a hydrogen moves from the ligand's β carbon to the centre, through a four-membered ring. No other mechanism was searched, and one may be faster.", "search": "It's the lowest found in 16 tries with the learned potential OrbMol-v2, refined in PBE0-D3(BJ). Only the potential's own saddle, which lies close by, was followed downhill to both sides.", "check_against_measurements": "This reaction counts as unchecked, as the check had too few cases like it. A check on 9 measured activation energies (of β-hydride elimination from alkyls of B, Al and Ga, and of the decay of SiH4, Si2H6 and GeH4) missed its marks, as only 5 gave a saddle in PBE0. With ωB97M-V added for such saddles, 9 of the same cases give one, and ωB97M-V is off by a mean of 10 kJ/mol (6.3%), and most on Si2H6, whose saddle lies under its products. Its changes between like molecules are 83% off, and too few are clear for a verdict.", "from_the_separate_reactants_to_the_saddle_without_tunnelling": {"enthalpy_at_298_K_kJ_per_mol": {"ωB97M-V": 144.1, "PBE0-D3(BJ)": 140.1, "r²SCAN-D4": 128.1, "ωB97M(2)": 147.3, "CCSD(T)": 146.4}, "agreement": "The 5 values agree on its sign. They span 19 kJ/mol, or 13% of ωB97M-V's.", "its_parts_kJ_per_mol": {"ωB97M-V electronic energy": 160.1, "spin–orbit shift": 0.0, "PBE0-D3(BJ) zero-point energy": -14.8, "heating to 298 K": -1.3}, "PBE0-D3(BJ)_entropy_at_298_K_J_per_mol_K": -10, "ωB97M-V_Gibbs_energy_at_1_bar_kJ_per_mol": {"298 K": 147, "500 K": 149, "700 K": 150}, "D3(BJ)_dispersion's_part_of_PBE0's_value_kJ_per_mol": -0.9}, "saddle_in_PBE0-D3(BJ)": {"imaginary_wavenumber_cm⁻¹": 682, "breaking": [{"bond": "C–H", "length_Å": 1.69, "order": 0.28}, {"bond": "Ga–N", "length_Å": 2.055, "order": 0.52}], "forming": [{"bond": "Ga–H", "length_Å": 1.694, "order": 0.55}], "moving_hydrogen's_intrinsic_charge_e": -0.12, "centre's_intrinsic_charge_e": 0.43, "atoms_Å": "Ga 0.000 0.000 0.000; H -1.377 0.197 0.660; H 1.434 0.384 0.408; C -1.736 -1.392 -2.117; C -0.269 -1.350 -1.831; N 0.195 -1.917 -0.714; C 1.590 -2.330 -0.780; H -2.029 -0.621 -2.828; H -2.316 -1.290 -1.201; H -1.957 -2.374 -2.546; H 0.381 -1.300 -2.711; H -0.135 0.326 -1.657; H 1.956 -2.544 0.224; H 2.247 -1.570 -1.224; H 1.679 -3.245 -1.373"}}, "rates": {"method": "Transition-state theory for this one path, with no tunnelling or recrossing. It's capped where the step or its reverse would outrun the collisions of hard spheres 5 Å across. It's the forward rate alone, in the high-pressure limit, so a small molecule at a reactor's pressure can be far slower, and a surface far faster. The rates aren't checked against measurements, and an error of 10 kJ/mol changes one 8-fold at 300 °C. The methods share their entropies, whose error can be tenfold too, and isn't in the spread.", "200 °C": {"log10_of_the_rate_per_s": {"ωB97M-V": -3.4, "PBE0-D3(BJ)": -2.9, "r²SCAN-D4": -1.6, "ωB97M(2)": -3.7, "CCSD(T)": -3.6}, "spread_across_methods_in_powers_of_ten": 2.1, "in_ωB97M-V": {"set_by": "the saddle", "ΔH_kJ_per_mol": 144, "log10_of_the_prefactor_of_exp(−ΔH/RT)_per_s": 12.5}}, "300 °C": {"log10_of_the_rate_per_s": {"ωB97M-V": -0.5, "PBE0-D3(BJ)": -0.1, "r²SCAN-D4": 1.0, "ωB97M(2)": -0.8, "CCSD(T)": -0.7}, "spread_across_methods_in_powers_of_ten": 1.8, "in_ωB97M-V": {"set_by": "the saddle", "ΔH_kJ_per_mol": 144, "log10_of_the_prefactor_of_exp(−ΔH/RT)_per_s": 12.6}}, "400 °C": {"log10_of_the_rate_per_s": {"ωB97M-V": 1.5, "PBE0-D3(BJ)": 1.8, "r²SCAN-D4": 2.8, "ωB97M(2)": 1.3, "CCSD(T)": 1.4}, "spread_across_methods_in_powers_of_ten": 1.5, "in_ωB97M-V": {"set_by": "the saddle", "ΔH_kJ_per_mol": 144, "log10_of_the_prefactor_of_exp(−ΔH/RT)_per_s": 12.7}}}, "species": [{"species": "GaH2(NEtMe)", "name": "(ethylmethylamido)dihydridogallium", "formula": "C3H10GaN", "spin": "singlet", "starts_relaxed": {"by the learned potential": 32, "by DFT, until clearly higher": 2}, "in_PBE0-D3(BJ)": {"bonds_to_the_centre": [{"ligand": "H", "count": 2, "distances_Å": {"Ga–H": 1.546}, "bond_order": 0.94, "relaxed_force_constant_N_per_m": 233, "ligand's_intrinsic_charge_e": -0.15}, {"ligand": "NEtMe", "count": 1, "distances_Å": {"Ga–N": 1.811}, "bond_order": 1.08, "relaxed_force_constant_N_per_m": 374, "ligand's_intrinsic_charge_e": -0.26}], "angles_degrees": {"H–Ga–H": [128], "H–Ga–N": [116]}, "centre's_charge_e": {"intrinsic": 0.56, "Bader": 1.29}, "dipole_moment_D": 0.78, "highest_filled_level_eV": -6.33, "orbital_gap_eV": 5.43, "zero_point_energy_kJ_per_mol": 326.2, "entropy_at_298_K_J_per_mol_K": 364, "strongest_harmonic_infrared_bands_[cm⁻¹,km/mol]": [[592, 73], [728, 139], [1235, 68], [2008, 290], [2987, 98]], "atoms_Å": "Ga 0.000 0.000 0.000; H -0.197 0.045 -1.533; H -0.622 -0.989 1.013; C 2.806 0.999 2.488; C 1.374 1.355 2.115; N 1.087 1.267 0.700; C 1.732 2.278 -0.102; H 3.039 -0.022 2.179; H 3.527 1.668 2.016; H 2.949 1.072 3.569; H 1.154 2.373 2.469; H 0.692 0.687 2.649; H 1.415 2.194 -1.142; H 2.825 2.197 -0.085; H 1.473 3.287 0.248"}}, {"species": "GaH3", "name": "gallium trihydride", "formula": "H3Ga", "spin": "singlet", "starts_relaxed": {"by the learned potential": 16, "by DFT, until clearly higher": 3}, "in_PBE0-D3(BJ)": {"bonds_to_the_centre": [{"ligand": "H", "count": 3, "distances_Å": {"Ga–H": 1.554}, "bond_order": 0.95, "relaxed_force_constant_N_per_m": 228, "ligand's_intrinsic_charge_e": -0.16}], "angles_degrees": {"H–Ga–H": [120]}, "centre's_charge_e": {"intrinsic": 0.47, "Bader": 1.18}, "dipole_moment_D": 0.0, "highest_filled_level_eV": -8.59, "orbital_gap_eV": 6.77, "zero_point_energy_kJ_per_mol": 49.2, "entropy_at_298_K_J_per_mol_K": 218, "strongest_harmonic_infrared_bands_[cm⁻¹,km/mol]": [[732, 157], [766, 275], [1989, 496]], "atoms_Å": "Ga 0.000 0.000 0.000; H 0.301 0.939 -1.200; H 1.107 -0.299 1.048; H -1.408 -0.639 0.152"}}, {"species": "MeN=CHMe", "name": "N-methylethanimine", "formula": "C3H7N", "smiles": "CC=NC", "spin": "singlet"}], "run_times": ["search over shapes, conformers and spins, with the learned potential OrbMol-v2, 3 runs (4 to 15 atoms): 14 to 75 s each on 4 vCPUs (AMD EPYC).", "PBE0-D3(BJ) relaxations and vibrations, in the DFT code, 3 runs (4 to 15 atoms): 15 to 216 s each on 4 vCPUs (AMD EPYC).", "single points in four functionals, with PBE0's charges and bond orders, in the DFT code, 4 runs (4 to 15 atoms): 22 to 121 s each on 4 vCPUs (AMD EPYC).", "CCSD(T) in a triple-zeta basis, and MP2 in a quadruple-zeta one, in the DFT code, 2 runs (15 atoms): 62 to 78 s each on 16 vCPUs (AMD EPYC).", "CCSD(T) in a triple-zeta basis, and MP2 in a quadruple-zeta one, in the DFT code (4 atoms): 6 s on 4 vCPUs (AMD EPYC).", "CCSD(T) in a triple-zeta basis, and MP2 in a quadruple-zeta one, in the DFT code (11 atoms): 12 s on 8 vCPUs (AMD EPYC).", "search for the saddle point, with the learned potential OrbMol-v2 (15 atoms): 167 s on 4 vCPUs (AMD EPYC).", "PBE0-D3(BJ) saddle search and vibrations, in the DFT code (15 atoms): 135 s on 4 vCPUs (AMD EPYC)."]}